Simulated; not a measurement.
{"material": "amorphous SiO₂/largely crystalline HfO₂ with an oxide layer of 50% In and 50% Nd", "family": "dipole layers between amorphous silica and largely crystalline hafnia", "design": {"dopant": "Nd", "codopant": "In", "share": 50}, "added_cations_1e14_per_cm2": {"In": 3.63, "Nd": 3.63}, "method": "Learned potentials made this structure. NEP89 quenched the two films, and PET-MAD relaxed them, and then, with every mass set to 25 u, melted the middle of the stack at 5000 K, held it at 3200 K for 4.5 ps, cooled it to 1400 K in 9 ps and then to 100 K, and relaxed it. r²SCAN in our DFT code at 500 eV (PAW, Γ point, dipole correction) then relaxed it for up to 12 steps, towards 0.12 eV/Å. Atoms tagged 0 stayed where the potentials put them, and those tagged 2 moved as one body. The undoped stacks' and crystalline oxides' values were calculated beforehand in our DFT code, with the same PAW files. A threshold shift is the vacuum step of a blank, which is the same stack with a layer of HfO₂, less this stack's. The learned potential is poor for open 4f shells, so it melted La in place of Nd, and only the DFT relaxation tells the two apart. There Nd is trivalent, with its 4f electrons held in the core, so their levels are left out of the gap.", "check_against_measurements": "This method missed its check: for six elements, differences between mean shifts were 0.32 V off, where 0.25 was allowed and predicting no change gives 0.44. That supports a large change's direction, and not its size. The other quantities are unchecked. No measured shift was compared for In. No measured shift was compared for Nd.", "limits": "There is no silicon channel, gate metal or fixed charge, and the layer was put at the interface by hand. The potentials have no explicit long-range electrostatics. PET-MAD's energies favour large dipoles more than r²SCAN's do, so it probably exaggerates differences between layers. The slab's free faces can set its gap. The melt's height is fixed by an assumed volume for each oxide, which the added thickness mostly repeats.", "note": "This is one small glass. Its step scatters from glass to glass by 0.6 to 1.2 V, depending on the layer, so only the mean of many is a prediction. A state's shares are as our DFT code divides it among the atoms, and another division would give other shares.", "caution": "Some of these results are doubtful; see the notes after them.", "zero_of_the_shifts": "The blank only adds HfO₂ to HfO₂, which should shift nothing, yet its vacuum step lies 0.26 ± 0.05 V from that of the stack with no layer, for an unknown cause. So the zero of these shifts is unsure by about that much, and those from the blank were mostly more negative than the measured ones.", "threshold_shift_of_all_cells_V": {"mean": -0.443, "standard_error": 0.072, "cells": 127, "mean_from_the_stack_with_no_layer": -0.181}, "r2SCAN": {"vacuum_step_hafnia_less_silica_eV": -1.549, "slab_gap_eV": 3.523, "highest_filled_state_shares": {"Si": 0.03, "O": 0.95, "Hf": 0.0, "In": 0.0, "Nd": 0.02}, "lowest_empty_state_shares": {"Si": 0.02, "O": 0.55, "Hf": 0.11, "In": 0.31, "Nd": 0.01}, "threshold_shift_V": -0.235, "largest_force_left_eV_per_angstrom": 0.12, "dopants": {"In": {"effective_coordination_number": 4.77, "oxygen_bond_angstrom": 2.127, "share_of_its_oxygens_on_Si": 0.53, "share_of_its_oxygens_on_Hf": 0.68}, "Nd": {"effective_coordination_number": 5.06, "oxygen_bond_angstrom": 2.372, "share_of_its_oxygens_on_Si": 0.64, "share_of_its_oxygens_on_Hf": 0.64}}, "Si_O_Si_bridges": 37, "oxygens_on_one_Si": 23, "O_O_bonds": 0}, "structure_from_the_learned_potentials": {"cell_angstrom": [10.5, 10.5, 29.0], "elements": "Si Si Si O O Si O Si O O O O O Si O Si O Si O O O Si O O Si O O O O O Si Si Si O Si Si O Si O O O O Si O Si O O O O O Si Si O O O Si Si O O O Si O O Si O O O O O O O O O O Hf O Hf Hf Hf O O Hf O O O O O O Hf Hf O Hf Hf O O Hf Hf O O Hf Hf Hf O O O Hf O Hf O Hf Hf O O O O O Hf O O Hf O O O O O O O O O O Hf O O O O O Hf O O Hf O O O Hf O In Nd O O In O O O In O O O O O Nd In O Nd Nd", "tags": "01111111100001010101110111110010001100111110011111000000000100001001011121112222112112211221212212122121211122121112112211112121121122212122222111111111111111111111", "positions_angstrom": [[6.223, 4.49, 6.392], [6.057, 4.466, 9.438], [8.204, 2.663, 10.214], [4.844, 7.317, 10.258], [7.767, 0.798, 15.922], [3.681, 6.232, 10.327], [3.186, 5.859, 11.831], [2.619, 5.382, 13.316], [1.099, 5.958, 13.483], [4.187, 0.811, 5.741], [7.568, 8.087, 5.843], [6.368, 3.982, 7.92], [7.666, 4.291, 5.644], [9.406, 7.814, 15.687], [9.73, 7.758, 7.324], [2.2, 1.922, 16.654], [4.166, 2.169, 7.935], [6.578, 9.532, 11.77], [9.373, 4.705, 7.578], [8.585, 2.051, 11.679], [1.122, 0.443, 16.195], [3.696, 10.317, 11.373], [4.89, 8.663, 6.196], [3.143, 0.669, 12.583], [6.218, 0.706, 16.384], [6.903, 5.799, 9.787], [0.447, 8.01, 11.045], [6.934, 0.104, 10.594], [3.679, 10.112, 8.035], [10.27, 10.38, 7.052], [7.503, 0.177, 9.09], [9.988, 9.17, 8.066], [6.169, 7.696, 6.652], [6.127, 0.39, 8.217], [6.394, 7.33, 9.819], [9.95, 2.42, 12.624], [9.416, 6.224, 5.294], [9.2, 7.764, 5.789], [9.302, 3.717, 9.801], [7.114, 8.15, 11.023], [3.008, 8.674, 16.956], [3.485, 5.742, 14.674], [1.612, 8.309, 9.984], [8.571, 9.499, 8.743], [10.389, 3.931, 8.591], [3.03, 3.447, 16.948], [8.302, 1.567, 9.028], [6.668, 3.259, 10.352], [1.198, 4.325, 9.478], [4.94, 9.415, 11.863], [9.216, 4.729, 5.948], [3.746, 9.859, 6.415], [6.428, 7.874, 8.275], [5.076, 3.48, 5.786], [2.205, 9.547, 5.874], [0.645, 10.102, 5.718], [0.906, 2.618, 6.049], [0.977, 9.071, 8.686], [0.717, 1.18, 5.246], [4.435, 4.816, 9.763], [3.995, 2.358, 6.315], [5.842, 6.102, 6.354], [2.51, 2.918, 5.923], [4.596, 0.791, 8.698], [4.177, 0.966, 10.246], [0.59, 2.769, 7.669], [10.373, 3.712, 5.372], [2.64, 9.348, 10.673], [10.183, 8.895, 5.023], [7.004, 10.158, 13.154], [5.407, 4.201, 16.506], [9.534, 8.334, 14.166], [9.753, 4.552, 22.154], [5.994, 5.85, 18.304], [4.246, 3.501, 14.99], [1.109, 5.313, 16.099], [1.004, 0.417, 22.448], [6.253, 8.325, 23.544], [2.749, 3.079, 23.547], [6.253, 9.799, 22.155], [6.307, 0.828, 18.028], [9.639, 1.861, 19.786], [6.252, 1.827, 21.962], [1.026, 1.009, 20.215], [4.487, 0.597, 20.258], [4.501, 1.782, 23.92], [1.002, 1.787, 23.92], [2.43, 3.734, 19.353], [6.303, 1.798, 19.862], [9.752, 3.081, 23.547], [2.754, 9.802, 22.161], [9.901, 7.019, 19.811], [6.249, 3.078, 23.546], [10.004, 5.915, 18.187], [1.002, 7.035, 23.92], [9.756, 8.33, 23.549], [6.07, 7.07, 19.835], [2.753, 1.829, 21.961], [2.795, 6.042, 17.956], [4.502, 0.415, 22.446], [4.5, 5.664, 22.44], [8.088, 9.779, 18.26], [6.256, 7.076, 21.958], [1.275, 8.295, 19.318], [7.998, 1.782, 23.918], [9.725, 1.549, 16.017], [7.97, 0.54, 20.279], [2.872, 1.893, 19.841], [8.003, 7.032, 23.913], [1.002, 5.668, 22.444], [4.346, 4.544, 18.188], [0.998, 4.229, 23.973], [2.896, 1.836, 15.178], [8.832, 6.285, 15.677], [4.818, 3.011, 19.362], [4.501, 4.223, 23.968], [1.087, 4.51, 18.016], [4.24, 8.279, 19.764], [9.758, 1.831, 21.963], [2.753, 8.328, 23.547], [9.539, 0.799, 18.016], [2.447, 6.95, 9.56], [7.994, 6.223, 20.214], [10.21, 3.533, 19.082], [8.001, 4.225, 23.969], [4.425, 5.774, 20.305], [9.755, 9.802, 22.16], [6.484, 8.733, 18.81], [0.705, 2.117, 11.717], [6.252, 4.549, 22.155], [2.721, 7.006, 19.832], [5.392, 9.811, 16.284], [4.504, 7.03, 23.913], [2.751, 7.079, 21.96], [9.763, 7.081, 21.961], [9.757, 1.498, 13.969], [8.001, 5.664, 22.442], [9.294, 8.804, 19.34], [2.749, 4.551, 22.158], [8.002, 0.414, 22.447], [4.504, 9.472, 23.972], [8.001, 9.474, 23.972], [1.005, 9.477, 23.977], [2.255, 7.001, 15.935], [9.583, 3.921, 13.072], [0.628, 7.977, 13.027], [7.099, 1.963, 13.657], [0.759, 2.716, 16.878], [1.051, 5.881, 20.362], [10.067, 4.872, 14.776], [2.87, 0.994, 17.942], [8.932, 3.379, 15.93], [2.694, 3.781, 13.274], [4.54, 9.619, 18.245], [0.443, 7.927, 16.357], [5.485, 3.436, 13.495], [2.287, 8.278, 14.275], [5.413, 1.698, 15.429], [8.524, 8.762, 16.64], [7.984, 4.745, 17.7], [1.11, 9.526, 17.7], [7.755, 3.012, 19.389], [2.481, 3.072, 10.96], [3.541, 10.17, 14.678]]}, "structure_after_r2SCAN": {"cell_angstrom": [10.5, 10.5, 29.0], "elements": "Si Si Si O O Si O Si O O O O O Si O Si O Si O O O Si O O Si O O O O O Si Si Si O Si Si O Si O O O O Si O Si O O O O O Si Si O O O Si Si O O O Si O O Si O O O O O O O O O O Hf O Hf Hf Hf O O Hf O O O O O O Hf Hf O Hf Hf O O Hf Hf O O Hf Hf Hf O O O Hf O Hf O Hf Hf O O O O O Hf O O Hf O O O O O O O O O O Hf O O O O O Hf O O Hf O O O Hf O In Nd O O In O O O In O O O O O Nd In O Nd Nd", "tags": "01111111100001010101110111110010001100111110011111000000000100001001011121112222112112211221212212122121211122121112112211112121121122212122222111111111111111111111", "positions_angstrom": [[6.223, 4.49, 6.392], [6.053, 4.465, 9.438], [8.185, 2.645, 10.157], [4.848, 7.304, 10.23], [7.684, 0.55, 15.804], [3.683, 6.221, 10.278], [3.162, 5.974, 11.791], [2.597, 5.294, 13.17], [1.079, 5.841, 13.44], [4.187, 0.811, 5.741], [7.568, 8.087, 5.843], [6.368, 3.982, 7.92], [7.666, 4.291, 5.644], [9.237, 7.558, 15.466], [9.73, 7.758, 7.324], [2.085, 1.853, 16.41], [4.166, 2.169, 7.935], [6.602, 9.549, 11.753], [9.373, 4.705, 7.578], [8.53, 1.955, 11.596], [1.072, 0.289, 15.891], [3.681, 10.25, 11.344], [4.89, 8.663, 6.196], [3.056, 0.558, 12.538], [6.083, 0.451, 16.089], [6.902, 5.792, 9.789], [0.45, 7.871, 10.93], [6.922, 0.105, 10.557], [3.679, 10.112, 8.035], [10.27, 10.38, 7.052], [7.505, 0.179, 9.069], [9.988, 9.17, 8.066], [6.169, 7.696, 6.652], [6.127, 0.39, 8.217], [6.402, 7.328, 9.819], [9.986, 2.179, 12.423], [9.416, 6.224, 5.294], [9.2, 7.764, 5.789], [9.3, 3.704, 9.799], [7.123, 8.153, 11.016], [2.805, 8.531, 16.828], [3.419, 5.552, 14.581], [1.632, 8.235, 9.917], [8.571, 9.499, 8.743], [10.389, 3.931, 8.591], [2.89, 3.352, 16.751], [8.291, 1.575, 8.953], [6.659, 3.243, 10.326], [1.197, 4.329, 9.472], [4.968, 9.424, 11.836], [9.216, 4.729, 5.948], [3.746, 9.859, 6.415], [6.428, 7.874, 8.275], [5.076, 3.48, 5.786], [2.205, 9.547, 5.874], [0.645, 10.102, 5.718], [0.906, 2.618, 6.049], [0.977, 9.071, 8.686], [0.717, 1.18, 5.246], [4.428, 4.786, 9.763], [3.995, 2.358, 6.315], [5.842, 6.102, 6.354], [2.51, 2.918, 5.923], [4.596, 0.791, 8.698], [4.128, 0.952, 10.237], [0.59, 2.769, 7.669], [10.373, 3.712, 5.372], [2.676, 9.239, 10.632], [10.183, 8.895, 5.023], [7.058, 10.195, 13.111], [5.372, 3.884, 16.409], [9.382, 8.12, 13.964], [9.584, 4.294, 21.872], [5.836, 5.676, 18.024], [4.247, 3.366, 14.804], [0.972, 5.145, 15.976], [0.835, 0.159, 22.165], [6.084, 8.067, 23.262], [2.58, 2.82, 23.264], [6.084, 9.541, 21.873], [6.075, 0.578, 17.752], [9.526, 1.544, 19.515], [6.083, 1.568, 21.679], [0.895, 0.715, 19.957], [4.332, 0.357, 19.959], [4.332, 1.524, 23.637], [0.834, 1.529, 23.637], [2.302, 3.533, 19.145], [6.157, 1.585, 19.56], [9.584, 2.822, 23.264], [2.585, 9.544, 21.878], [9.676, 6.749, 19.543], [6.081, 2.819, 23.264], [9.727, 5.619, 17.945], [0.834, 6.777, 23.638], [9.587, 8.072, 23.266], [5.908, 6.853, 19.571], [2.584, 1.571, 21.679], [2.665, 5.883, 17.751], [4.333, 0.157, 22.164], [4.331, 5.405, 22.158], [7.894, 9.53, 17.979], [6.087, 6.817, 21.675], [1.013, 8.082, 19.081], [7.83, 1.524, 23.635], [9.656, 1.305, 15.78], [7.81, 0.316, 19.993], [2.73, 1.693, 19.585], [7.835, 6.774, 23.631], [0.833, 5.41, 22.161], [4.19, 4.359, 18.034], [0.83, 3.971, 23.691], [2.808, 1.795, 14.956], [8.689, 6.016, 15.426], [4.662, 2.826, 19.23], [4.332, 3.965, 23.685], [0.907, 4.35, 17.883], [4.086, 8.072, 19.558], [9.59, 1.573, 21.681], [2.584, 8.069, 23.264], [9.579, 0.385, 17.767], [2.478, 6.906, 9.433], [7.796, 5.923, 19.982], [10.114, 3.218, 18.892], [7.832, 3.966, 23.687], [4.258, 5.56, 20.024], [9.586, 9.544, 21.877], [6.28, 8.514, 18.526], [0.666, 1.816, 11.441], [6.083, 4.291, 21.872], [2.525, 6.876, 19.568], [5.2, 9.596, 15.983], [4.335, 6.772, 23.631], [2.582, 6.821, 21.677], [9.594, 6.823, 21.678], [9.77, 1.262, 13.771], [7.832, 5.406, 22.16], [8.966, 8.504, 19.14], [2.58, 4.293, 21.876], [7.833, 0.155, 22.164], [4.336, 9.214, 23.689], [7.832, 9.216, 23.69], [0.836, 9.219, 23.694], [2.104, 6.829, 15.761], [9.769, 3.705, 12.882], [0.545, 7.832, 12.903], [7.182, 1.957, 13.613], [0.6, 2.571, 16.616], [0.883, 5.627, 20.041], [10.018, 4.646, 14.612], [2.724, 0.901, 17.675], [8.711, 3.091, 15.594], [2.717, 3.707, 12.962], [4.377, 9.436, 18.022], [0.259, 7.734, 16.166], [5.562, 3.45, 13.415], [2.186, 8.147, 14.148], [5.355, 1.488, 15.122], [8.292, 8.453, 16.41], [7.724, 4.493, 17.335], [0.892, 9.399, 17.481], [7.618, 2.696, 18.903], [2.417, 2.93, 10.799], [3.291, 10.082, 14.596]]}, "notes_on_the_results": {"known_limit": "Where our DFT code holds a lanthanide's 4f shell in the core, it uses pslibrary's PAW files with an added f projector. That projector was set by agreement with VASP, so a repeat in VASP isn't wholly independent. "}, "run_times": ["melt and quench of 2 cells with the learned potential PET-MAD, 64 runs (164 atoms): 2,757 to 4,960 s each on 4 vCPUs (AMD EPYC, Intel Xeon).", "r²SCAN relaxation in our DFT code, 127 runs (164 atoms): 118 to 1,465 s each on 16 vCPUs (AMD EPYC, Intel Xeon).", "HSE06 single point in our DFT code, 4 runs (164 atoms): 840 to 1,235 s each on 16 vCPUs (Intel Xeon)."]}